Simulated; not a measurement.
{"fragment": "NHN", "formula": "HN2", "face": "β-Mo₂N(001)", "about": "Part of a network of reactions for the thermal atomic layer deposition of Mo2N on itself. The slab was cut from the crystal at rev-vdW-DF2's lattice (a = 4.244, c = 7.987 Å), and is 10.3 Å thick, with its lowest 67% of atoms held and Mo and N outermost. In rev-vdW-DF2 it had the lowest surface energy of 12 endings with the film's own formula, of 8 low-index faces that aren't polar, each in its smallest cell. In rev-vdW-DF2's tests of this slab with Cl, CO and an adatom, a finer k-mesh than the energies' moved an energy of adsorption by up to 0.03 eV (1.3%), a wider cell (where the site was the same) by 0.01 eV (0.4%), and more held layers by 0.01 eV (0.6%), where the percentages are of those energies' mean size. In rev-vdW-DF2 3.5% of the bulk crystal's phonon modes are imaginary, down to 125i cm⁻¹, so it may distort, though this slab didn't. By that functional's static energies this ending would take up more N wherever the film is stable, so a lone fragment here binds to a face that would probably be partly covered. Vibrations are taken on a rigid slab, so by the reduced mass the stretch of a bond to one of its N, other than H's, can be a quarter or more too low. The film is taken to be this form of the crystal, though it may grow in another, or be amorphous.", "method": "Plane-wave PAW DFT. rev-vdW-DF2 made the structures and vibrations, from starts that learned potentials proposed, and r²SCAN+rVV10, optB88-vdW and RPBE are single points on those structures. optB88-vdW is close kin to rev-vdW-DF2, so their agreement shows little, and RPBE has no dispersion, so it binds large fragments too weakly. A star marks what is adsorbed. Each fragment is alone in its cell on a clean face, where a film that grows is crowded and rough. Energies are electronic, with no zero-point energy unless they say so. The slab is Mo72N36, with its lowest 72 atoms held, in a cell of 1.08 nm² by 25 Å, with a dipole correction. Its k-mesh is 2×2 shifted for structures and 3×3 shifted for energies, which are extrapolated from a Gaussian smearing of 0.2 eV. Each energy had a search for lower electronic states. rev-vdW-DF2's also tested for a magnet, and the other methods have spin only where it found one. Free molecules and solids were relaxed in rev-vdW-DF2 too, in cells and meshes of their own, and each method has one cutoff for them and the slab. Atoms count as bonded within 1.22 times the sum of their covalent radii plus 0.1 Å, and hollows of different stacking aren't told apart. Wavenumbers are with the slab held still, so by the reduced mass the stretch of a bond to one of its atoms is too low, by up to about half where that atom is much the lighter.", "search": "The learned potential PET-MAD relaxed 40 starts, which were made by docking it at random sites. It then tried 16 changes to the lowest. Another learned potential relaxed 96 more starts. DFT relaxed 2 of the proposed structures.", "known_errors": ["Against 9 binding energies of H, O and small molecules on Ru, Rh and Ir, derived from measurements, the mean absolute error was 0.33 eV (29% of the mean size) in rev-vdW-DF2, 0.49 (43%) in r²SCAN+rVV10, 0.33 (29%) in optB88-vdW and 0.29 (25%) in RPBE. In rev-vdW-DF2, all of them were too strong. RPBE's error is mostly that of NH₃ and two alkanes, which it binds too weakly or not at all. In rev-vdW-DF2, 7 differences between them of over 0.2 eV (0.61 on average) were 25% off, and 100% had the right sign. So rev-vdW-DF2 missed our pass mark (0.2 eV and 25%, with differences under 50% off and 85% right in sign). Trends between faces are barely tested. No measured case had a halogen, a precursor or a large ligand, or was on Mo or a compound.", "A random 75 early fragments were searched again, about three times as hard and from another seed. In rev-vdW-DF2 that found a state over 0.1 eV lower (3% of a mean formation energy) in 6 of them, by at most 0.8 eV. The larger ones among them had had about 50 to 65 starts on PET-MAD, where later ones have 112."], "first_starts_that_became_something_else_on_PET-MAD": {"N2* + H*": 2}, "formation_energy_eV": {"reaction": "2 NH3(g) → NHN* + 2.5 H2(g)", "rev-vdW-DF2": 0.02, "r²SCAN+rVV10": 0.21, "optB88-vdW": -0.03, "RPBE": 0.97, "range": "1.00 eV, 325% of their mean size (0.24 eV without RPBE)", "signs": "too near zero to tell"}, "in_rev-vdW-DF2": {"bonded": "N to 2 Mo (×2)", "bonds_to_the_slab_Å": {"N1–Mo(s)": [2.05, 2.06], "N2–Mo(s)": [2.17, 2.2]}, "own_bonds_Å": {"N1–N2": 1.41, "N2–H3": 1.03}, "bader_charge_e": -1.17, "bader_charges_e": {"N1": -0.74, "N2": -0.81, "H3": 0.37}, "work_function_eV": {"clean": 4.15, "with_it": 4.09}, "d_band_centre_of_the_bonded_atoms_when_clean_eV": -0.3, "largest_move_of_a_slab_atom_Å": 0.16, "wavenumbers_cm-1": "320 335 433 493 523 579 944 1185 3308", "poses_and_their_eV_above_it_on_the_structures_mesh": [["N to 2 Mo (×2)", 0.0], ["N to 4 Mo; N to 1 Mo", 0.78]], "structure_Å": "N1 0.00 0.00 1.09; N2 -1.41 -0.01 1.20; H3 -1.71 -0.02 2.19; Mo(s) 0.73 1.38 -0.24; Mo(s) 0.68 -1.44 -0.21; Mo(s) -2.17 -1.42 -0.30; Mo(s) -2.18 1.42 -0.23"}, "run_times": ["a search for a fragment's poses with the learned potential PET-MAD (111 atoms): 194 s on 16 vCPUs (AMD EPYC).", "relaxations with a learned potential, and not DFT (111 atoms): 13 s on one shared H100.", "rev-vdW-DF2 relaxation of a slab, 3 runs (108 to 111 atoms): 56 to 84 s each on 16 vCPUs (AMD EPYC).", "rev-vdW-DF2 single point on a slab, with a search for lower electronic states, 3 runs (108 to 111 atoms): 35 to 1,892 s each on 16 vCPUs (AMD EPYC, Intel Xeon).", "r²SCAN+rVV10 single point on a slab, with a search for lower electronic states, 2 runs (108 to 111 atoms): 332 to 675 s each on 16 vCPUs (Intel Xeon).", "optB88-vdW single point on a slab, with a search for lower electronic states, 2 runs (108 to 111 atoms): 201 to 247 s each on 16 vCPUs (Intel Xeon).", "RPBE single point on a slab, with a search for lower electronic states, 2 runs (108 to 111 atoms): 106 to 180 s each on 16 vCPUs (Intel Xeon).", "rev-vdW-DF2 force constants of an adsorbate by finite differences in the DFT code (111 atoms): 741 s on 16 vCPUs (Intel Xeon)."]}